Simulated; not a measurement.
{"material": "amorphous TaYO₄ on SiGe₃", "family": "amorphous insulators on silicon, germanium and other cubic channels", "design": {"channel": "SiGe3", "host": "Ta", "guest": "Y", "share": 0.5, "nitrogen": 0}, "what": "one periodic stack of amorphous TaYO₄ and SiGe₃(001), with two interfaces", "formula": "Ta19Y19Ge64O92Si24", "method": "A stack is periodic, with two abrupt interfaces on SiGe₃(001), and has no native oxide, interlayer, hydrogen or fixed charge. The insulator has just enough extra anions to take the electrons of the faces' cut bonds. The channel is an unstrained, ordered cell of eight atoms, and not a random alloy. The insulator was melted and quenched between the faces by the learned potential PET-MAD, with every mass set to 25 u, under restraints that keep the channel whole, its back bonds free of anions, the anions apart and the film unpolarised. Then r²SCAN relaxed it for up to about eight steps at one k-point, with the channel's inner planes held, and lined up the two sides by the potentials at their atoms. The insulator's edges are medians over 6 cells of the glass alone, which PET-MAD quenched and r²SCAN relaxed. They are from PBE0 with 1/ε∞ of exact exchange, in one snapshot of PET-MAD's zero-point and 300 K vibrations. The channel's edges are HSE06's at r²SCAN's lattice, with the valence edge raised as spin–orbit coupling raises r²SCAN's. The code is our DFT code, but for the channel's lattice and spin–orbit shift and the glass's ε∞, which are VASP's.", "check_against_measurements": {"summary": "This method failed its check, against internal photoemission from one group on 12 channels and photoemission from seven groups on silicon. Between channels, a change in the insulator's conduction edge over the channel's valence edge was 0.68 eV off (root mean square), where 0.5 was allowed and predicting no change gives 0.70. A change of insulator was 0.69 eV off for electrons, against 0.64, and 0.87 for holes, against 0.92. Without silica, both were about twice as far off as predicting no change. Against internal photoemission, the conduction edges of insulators other than silica lay 0.5 eV too low on silicon, on average, and 0.5 eV too high on germanium. Barriers for holes were 0.7 eV too high on average, and Al₂O₃'s and HfO₂'s on silicon 0.9 to 2.3 eV too high. Nine of the alloy channels weren't compared, SiGe among them. The channel's gap, which the barrier for electrons subtracts, is unchecked, as are the density, the permittivity and the bonds.", "properties": {}}, "caveats": ["The potential feels no long-range field, and it sets where the ions near the interface end up, and so the interface's dipole. Melting eight pairs again in r²SCAN moved their mean barriers by up to 0.7 eV, and the standard errors leave that out.", "A stack has a gap if r²SCAN gives it over 0.3 eV at its one k-point. The others are averaged in, and the mean is unsound if they are the majority.", "By our own rule, a cell is partly crystallised if its cations' strongest Bragg peak is over half a perfect crystal's. Glassy ones have 0.15 to 0.4 of it, and some lie between.", "The hybrid's gaps of these glasses can miss those of real films by about 2 eV either way. Silica's is 9.9 eV against a measured 8.9 (Afanas'ev and Stesmans, 2000)."], "this_stack": {"electron_barrier_ev": 1.589, "hole_barrier_ev": 3.52, "r2scan_gap_at_one_k_point_ev": 1.272}, "mean_of_all_stacks": {"electron_barrier_ev": 1.85, "hole_barrier_ev": 3.262, "percent_with_a_gap": 100.0}, "partly_crystallised": false, "strongest_bragg_peak_of_the_cations": 0.321, "mean_atom_of_the_channel_faces": {"bonds_to_insulator_anions": 2.0, "bonds_to_insulator_cations": 0.0, "bonds_along_the_face": 0.0, "share_with_under_four_bonds": 0.0}, "largest_force_left_ev_angstrom": 0.132, "quench_ps": 14.4, "structure_from_learned_potential": {"lattice_angstrom": [[11.229, 0.0, 0.0], [0.0, 11.229, 0.0], [0.0, 0.0, 31.193]], "sites_fractional": [["Ge", 0.0073, 0.0104, 0.4474], ["Ge", 0.2461, 0.2167, 0.452], ["Ge", 0.9828, 0.467, 0.4481], ["Ge", 0.2727, 0.7822, 0.4455], ["Ge", 0.4949, 0.9785, 0.4425], ["Ge", 0.7674, 0.2545, 0.4509], ["Ge", 0.5262, 0.5307, 0.4454], ["Ge", 0.733, 0.7415, 0.4445], ["Ge", 0.3768, 0.1173, 0.4016], ["Ge", 0.3717, 0.6272, 0.403], ["Ge", 0.8705, 0.1208, 0.402], ["Ge", 0.8757, 0.6185, 0.4056], ["Si", 0.1348, 0.3668, 0.4067], ["Si", 0.126, 0.8798, 0.4025], ["Si", 0.6287, 0.3732, 0.4068], ["Si", 0.6258, 0.8693, 0.3975], ["Si", 0.2471, 0.9996, 0.3584], ["Si", 0.2474, 0.4966, 0.3615], ["Si", 0.7477, 0.9983, 0.3585], ["Si", 0.7492, 0.4962, 0.3611], ["Ge", 0.0041, 0.2505, 0.3606], ["Ge", 0.0006, 0.7488, 0.3614], ["Ge", 0.502, 0.2529, 0.3613], ["Ge", 0.4971, 0.7476, 0.3572], ["Ge", 0.1264, 0.1236, 0.315], ["Ge", 0.3736, 0.3764, 0.315], ["Ge", 0.1264, 0.6236, 0.315], ["Ge", 0.3736, 0.8764, 0.315], ["Ge", 0.6264, 0.1236, 0.315], ["Ge", 0.8736, 0.3764, 0.315], ["Ge", 0.6264, 0.6236, 0.315], ["Ge", 0.8736, 0.8764, 0.315], ["Ge", 0.0014, 0.9986, 0.269], ["Ge", 0.2486, 0.2514, 0.269], ["Ge", 0.0014, 0.4986, 0.269], ["Ge", 0.2486, 0.7514, 0.269], ["Ge", 0.5014, 0.9986, 0.269], ["Ge", 0.7486, 0.2514, 0.269], ["Ge", 0.5014, 0.4986, 0.269], ["Ge", 0.7486, 0.7514, 0.269], ["Ge", 0.3736, 0.1236, 0.224], ["Ge", 0.3736, 0.6236, 0.224], ["Ge", 0.8736, 0.1236, 0.224], ["Ge", 0.8736, 0.6236, 0.224], ["Si", 0.1264, 0.3764, 0.224], ["Si", 0.1264, 0.8764, 0.224], ["Si", 0.6264, 0.3764, 0.224], ["Si", 0.6264, 0.8764, 0.224], ["Si", 0.2486, 0.9986, 0.18], ["Si", 0.2486, 0.4986, 0.18], ["Si", 0.7486, 0.9986, 0.18], ["Si", 0.7486, 0.4986, 0.18], ["Ge", 0.0014, 0.2514, 0.18], ["Ge", 0.0014, 0.7514, 0.18], ["Ge", 0.5014, 0.2514, 0.18], ["Ge", 0.5014, 0.7514, 0.18], ["Ge", 0.1264, 0.1236, 0.135], ["Ge", 0.3736, 0.3764, 0.135], ["Ge", 0.1264, 0.6236, 0.135], ["Ge", 0.3736, 0.8764, 0.135], ["Ge", 0.6264, 0.1236, 0.135], ["Ge", 0.8736, 0.3764, 0.135], ["Ge", 0.6264, 0.6236, 0.135], ["Ge", 0.8736, 0.8764, 0.135], ["Ge", 0.9974, 0.9998, 0.0885], ["Ge", 0.2548, 0.2495, 0.0875], ["Ge", 0.0026, 0.4953, 0.0888], ["Ge", 0.2536, 0.7523, 0.0878], ["Ge", 0.5047, 0.9969, 0.0863], ["Ge", 0.7541, 0.2515, 0.0867], ["Ge", 0.5071, 0.4969, 0.086], ["Ge", 0.7495, 0.7563, 0.0875], ["Ge", 0.3798, 0.1223, 0.0406], ["Ge", 0.3842, 0.6298, 0.0414], ["Ge", 0.8734, 0.1197, 0.0402], ["Ge", 0.8735, 0.6217, 0.0456], ["Si", 0.1333, 0.3784, 0.0436], ["Si", 0.1329, 0.8872, 0.0456], ["Si", 0.644, 0.383, 0.0395], ["Si", 0.6431, 0.8906, 0.0388], ["Si", 0.2292, 0.0247, 0.9975], ["Si", 0.2355, 0.5251, 0.0021], ["Si", 0.7404, 0.031, 0.9859], ["Si", 0.7433, 0.535, 0.9932], ["Ge", 0.022, 0.2339, 0.0004], ["Ge", 0.0245, 0.7334, 0.0071], ["Ge", 0.5306, 0.236, 0.9992], ["Ge", 0.532, 0.7476, 0.997], ["O", 0.9309, 0.7522, 0.5899], ["O", 0.1265, 0.5878, 0.8392], ["Ta", 0.9033, 0.6644, 0.9052], ["Y", 0.4534, 0.6253, 0.7774], ["O", 0.1502, 0.8073, 0.6454], ["O", 0.9656, 0.0944, 0.8066], ["Ta", 0.0183, 0.4356, 0.7108], ["O", 0.6944, 0.1797, 0.6793], ["O", 0.8142, 0.521, 0.9479], ["O", 0.6365, 0.129, 0.9778], ["O", 0.7825, 0.3579, 0.7977], ["O", 0.0714, 0.319, 0.6701], ["Ta", 0.718, 0.6121, 0.7022], ["Y", 0.8938, 0.3791, 0.9021], ["O", 0.4017, 0.3811, 0.648], ["O", 0.8341, 0.6507, 0.7592], ["O", 0.1119, 0.1295, 0.4606], ["O", 0.2181, 0.0597, 0.6627], ["Y", 0.4505, 0.0943, 0.5471], ["O", 0.4621, 0.0545, 0.7934], ["Y", 0.1793, 0.4204, 0.8064], ["O", 0.0071, 0.7968, 0.7787], ["O", 0.8969, 0.9178, 0.7129], ["O", 0.2759, 0.4818, 0.9539], ["Y", 0.7346, 0.551, 0.8146], ["O", 0.2771, 0.9941, 0.5657], ["Y", 0.2281, 0.674, 0.6978], ["O", 0.6298, 0.6345, 0.4656], ["O", 0.9896, 0.7655, 0.8691], ["O", 0.94, 0.1045, 0.6662], ["Y", 0.1519, 0.0628, 0.8255], ["O", 0.8275, 0.2216, 0.8604], ["Ta", 0.4699, 0.5351, 0.6569], ["Y", 0.1327, 0.8709, 0.9143], ["O", 0.2874, 0.1943, 0.5063], ["O", 0.4505, 0.0277, 0.7052], ["O", 0.1371, 0.5209, 0.741], ["O", 0.2564, 0.2272, 0.8106], ["Y", 0.7633, 0.9955, 0.5202], ["O", 0.227, 0.2369, 0.6162], ["O", 0.9627, 0.2805, 0.952], ["Y", 0.9184, 0.9079, 0.6323], ["O", 0.5243, 0.5292, 0.5926], ["O", 0.3537, 0.8182, 0.7094], ["O", 0.5841, 0.6762, 0.6649], ["O", 0.9804, 0.7659, 0.9523], ["Ta", 0.4116, 0.2636, 0.789], ["Y", 0.6944, 0.3372, 0.7248], ["O", 0.6718, 0.0823, 0.8389], ["O", 0.5916, 0.2618, 0.779], ["O", 0.1969, 0.8751, 0.8431], ["O", 0.3858, 0.4302, 0.7927], ["O", 0.7691, 0.868, 0.8126], ["O", 0.5796, 0.6518, 0.8322], ["O", 0.8569, 0.494, 0.5855], ["O", 0.0412, 0.4879, 0.499], ["O", 0.3162, 0.5988, 0.6386], ["Ta", 0.5755, 0.728, 0.8923], ["O", 0.8678, 0.3703, 0.4692], ["O", 0.4024, 0.885, 0.6287], ["O", 0.6326, 0.4678, 0.6759], ["O", 0.6361, 0.6285, 0.9851], ["Y", 0.5487, 0.8669, 0.6759], ["O", 0.2633, 0.95, 0.956], ["O", 0.6327, 0.5368, 0.753], ["O", 0.8522, 0.4587, 0.7107], ["O", 0.8417, 0.6564, 0.6629], ["Y", 0.4629, 0.4042, 0.8991], ["Y", 0.382, 0.1877, 0.6655], ["O", 0.24, 0.7056, 0.9034], ["O", 0.7812, 0.8325, 0.4848], ["O", 0.1402, 0.631, 0.9911], ["Y", 0.8581, 0.0211, 0.8746], ["O", 0.5006, 0.8372, 0.7731], ["O", 0.7989, 0.9946, 0.9409], ["O", 0.5222, 0.8057, 0.9438], ["O", 0.4923, 0.2546, 0.8506], ["O", 0.4941, 0.5921, 0.906], ["O", 0.4042, 0.5714, 0.7124], ["O", 0.2579, 0.7059, 0.7785], ["O", 0.743, 0.2449, 0.594], ["O", 0.744, 0.7274, 0.9001], ["O", 0.2917, 0.4399, 0.5591], ["O", 0.0937, 0.5587, 0.5877], ["O", 0.0751, 0.0112, 0.6023], ["Ta", 0.9264, 0.2554, 0.8023], ["O", 0.3824, 0.8834, 0.465], ["Ta", 0.7982, 0.0702, 0.709], ["O", 0.5127, 0.1313, 0.6196], ["O", 0.5616, 0.0439, 0.4868], ["Ta", 0.0779, 0.1637, 0.634], ["Ta", 0.3726, 0.9458, 0.7487], ["O", 0.2082, 0.728, 0.4914], ["Y", 0.2101, 0.4341, 0.6253], ["O", 0.6984, 0.9948, 0.7507], ["Ta", 0.8366, 0.82, 0.7595], ["Ta", 0.4563, 0.4318, 0.5517], ["Y", 0.126, 0.0918, 0.5363], ["Ta", 0.2463, 0.9299, 0.6241], ["O", 0.3885, 0.253, 0.7312], ["O", 0.2792, 0.4396, 0.871], ["O", 0.6638, 0.4008, 0.8696], ["O", 0.5495, 0.8734, 0.8578], ["Y", 0.8634, 0.3244, 0.5512], ["O", 0.7206, 0.9674, 0.6576], ["O", 0.697, 0.7782, 0.7216], ["O", 0.511, 0.2813, 0.5484], ["O", 0.7687, 0.1928, 0.5028], ["O", 0.9738, 0.9968, 0.5026], ["O", 0.0447, 0.0222, 0.8844], ["O", 0.2232, 0.9945, 0.7641], ["Ta", 0.1945, 0.5517, 0.9042], ["Ta", 0.1306, 0.7439, 0.8151], ["O", 0.0244, 0.3337, 0.8429], ["O", 0.134, 0.1276, 0.9843], ["Ta", 0.597, 0.9518, 0.8078], ["O", 0.4583, 0.4901, 0.495], ["O", 0.0342, 0.327, 0.7608], ["Y", 0.1787, 0.5775, 0.5286], ["O", 0.4793, 0.3012, 0.9528], ["O", 0.0315, 0.5344, 0.9175], ["O", 0.6174, 0.0122, 0.5664], ["O", 0.0582, 0.5528, 0.6661], ["O", 0.8292, 0.0199, 0.5865], ["Ta", 0.684, 0.102, 0.614], ["O", 0.8424, 0.2003, 0.7437], ["Ta", 0.6592, 0.2589, 0.8365], ["O", 0.0191, 0.2273, 0.5792], ["O", 0.8734, 0.5513, 0.8618], ["Ta", 0.9451, 0.6054, 0.6146]]}, "structure_after_r2scan": {"lattice_angstrom": [[11.229, 0.0, 0.0], [0.0, 11.229, 0.0], [0.0, 0.0, 31.193]], "sites_fractional": [["Ge", 0.0034, 0.0124, 0.4486], ["Ge", 0.239, 0.2161, 0.4522], ["Ge", 0.9836, 0.4741, 0.447], ["Ge", 0.2735, 0.7862, 0.4527], ["Ge", 0.4936, 0.982, 0.4423], ["Ge", 0.7743, 0.2653, 0.4524], ["Ge", 0.528, 0.5284, 0.4474], ["Ge", 0.7287, 0.7406, 0.4465], ["Ge", 0.3744, 0.1198, 0.402], ["Ge", 0.3694, 0.629, 0.4077], ["Ge", 0.8668, 0.1219, 0.4033], ["Ge", 0.8723, 0.6211, 0.4059], ["Si", 0.1325, 0.3689, 0.4073], ["Si", 0.1269, 0.8782, 0.4063], ["Si", 0.6321, 0.3774, 0.4073], ["Si", 0.6243, 0.8686, 0.3989], ["Si", 0.2456, 0.9981, 0.3593], ["Si", 0.2485, 0.4984, 0.3622], ["Si", 0.7459, 0.9973, 0.3587], ["Si", 0.75, 0.4986, 0.3603], ["Ge", 0.0038, 0.2491, 0.3608], ["Ge", 0.0018, 0.7501, 0.3619], ["Ge", 0.5034, 0.2543, 0.3614], ["Ge", 0.495, 0.746, 0.3584], ["Ge", 0.1264, 0.1236, 0.315], ["Ge", 0.3736, 0.3764, 0.315], ["Ge", 0.1264, 0.6236, 0.315], ["Ge", 0.3736, 0.8764, 0.315], ["Ge", 0.6264, 0.1236, 0.315], ["Ge", 0.8736, 0.3764, 0.315], ["Ge", 0.6264, 0.6236, 0.315], ["Ge", 0.8736, 0.8764, 0.315], ["Ge", 0.0014, 0.9986, 0.269], ["Ge", 0.2486, 0.2514, 0.269], ["Ge", 0.0014, 0.4986, 0.269], ["Ge", 0.2486, 0.7514, 0.269], ["Ge", 0.5014, 0.9986, 0.269], ["Ge", 0.7486, 0.2514, 0.269], ["Ge", 0.5014, 0.4986, 0.269], ["Ge", 0.7486, 0.7514, 0.269], ["Ge", 0.3736, 0.1236, 0.224], ["Ge", 0.3736, 0.6236, 0.224], ["Ge", 0.8736, 0.1236, 0.224], ["Ge", 0.8736, 0.6236, 0.224], ["Si", 0.1264, 0.3764, 0.224], ["Si", 0.1264, 0.8764, 0.224], ["Si", 0.6264, 0.3764, 0.224], ["Si", 0.6264, 0.8764, 0.224], ["Si", 0.2486, 0.9986, 0.18], ["Si", 0.2486, 0.4986, 0.18], ["Si", 0.7486, 0.9986, 0.18], ["Si", 0.7486, 0.4986, 0.18], ["Ge", 0.0014, 0.2514, 0.18], ["Ge", 0.0014, 0.7514, 0.18], ["Ge", 0.5014, 0.2514, 0.18], ["Ge", 0.5014, 0.7514, 0.18], ["Ge", 0.1264, 0.1236, 0.135], ["Ge", 0.3736, 0.3764, 0.135], ["Ge", 0.1264, 0.6236, 0.135], ["Ge", 0.3736, 0.8764, 0.135], ["Ge", 0.6264, 0.1236, 0.135], ["Ge", 0.8736, 0.3764, 0.135], ["Ge", 0.6264, 0.6236, 0.135], ["Ge", 0.8736, 0.8764, 0.135], ["Ge", 0.9961, 0.0001, 0.0896], ["Ge", 0.2532, 0.2487, 0.0882], ["Ge", 0.0022, 0.4952, 0.0903], ["Ge", 0.2508, 0.7518, 0.0886], ["Ge", 0.502, 0.9983, 0.0876], ["Ge", 0.7517, 0.2516, 0.0879], ["Ge", 0.5037, 0.498, 0.0874], ["Ge", 0.7479, 0.7559, 0.0889], ["Ge", 0.3727, 0.118, 0.0411], ["Ge", 0.3763, 0.6254, 0.0421], ["Ge", 0.8704, 0.1196, 0.0419], ["Ge", 0.8686, 0.6172, 0.0477], ["Si", 0.1284, 0.3763, 0.0449], ["Si", 0.1261, 0.8834, 0.0463], ["Si", 0.6358, 0.3803, 0.0416], ["Si", 0.6369, 0.8882, 0.0411], ["Si", 0.2194, 0.0207, 0.9987], ["Si", 0.2253, 0.5228, 0.0034], ["Si", 0.7323, 0.0287, 0.9912], ["Si", 0.7331, 0.5313, 0.9978], ["Ge", 0.0161, 0.2351, 0.0023], ["Ge", 0.0145, 0.7303, 0.0094], ["Ge", 0.522, 0.2351, 0.0023], ["Ge", 0.523, 0.7454, 0.0019], ["O", 0.92, 0.7341, 0.592], ["O", 0.1048, 0.5818, 0.8417], ["Ta", 0.8816, 0.6574, 0.9082], ["Y", 0.4259, 0.618, 0.7784], ["O", 0.1212, 0.8017, 0.6458], ["O", 0.9413, 0.0887, 0.8117], ["Ta", 0.9955, 0.4248, 0.7124], ["O", 0.674, 0.1664, 0.6824], ["O", 0.7987, 0.5152, 0.9515], ["O", 0.6313, 0.1291, 0.9833], ["O", 0.7584, 0.3508, 0.8004], ["O", 0.0545, 0.3061, 0.6728], ["Ta", 0.6865, 0.6043, 0.7048], ["Y", 0.8762, 0.3729, 0.9045], ["O", 0.3736, 0.3679, 0.6521], ["O", 0.801, 0.6438, 0.7596], ["O", 0.103, 0.1342, 0.4629], ["O", 0.1989, 0.0475, 0.664], ["Y", 0.4327, 0.0819, 0.5447], ["O", 0.442, 0.0452, 0.7953], ["Y", 0.1566, 0.4126, 0.8082], ["O", 0.9715, 0.7913, 0.7832], ["O", 0.874, 0.9017, 0.7134], ["O", 0.2587, 0.4749, 0.9551], ["Y", 0.7058, 0.5467, 0.8177], ["O", 0.2578, 0.9904, 0.5662], ["Y", 0.2039, 0.6659, 0.6994], ["O", 0.6268, 0.6347, 0.4692], ["O", 0.9674, 0.758, 0.8721], ["O", 0.9223, 0.091, 0.6692], ["Y", 0.1286, 0.0524, 0.8273], ["O", 0.8032, 0.2174, 0.8639], ["Ta", 0.4413, 0.5229, 0.6587], ["Y", 0.1152, 0.8628, 0.9167], ["O", 0.2796, 0.1921, 0.5071], ["O", 0.4334, 0.0143, 0.707], ["O", 0.1094, 0.5142, 0.743], ["O", 0.2324, 0.2173, 0.814], ["Y", 0.7517, 0.9992, 0.5189], ["O", 0.2066, 0.2226, 0.6155], ["O", 0.9534, 0.2771, 0.9537], ["Y", 0.9031, 0.8942, 0.6335], ["O", 0.4939, 0.5185, 0.5957], ["O", 0.3406, 0.8033, 0.7129], ["O", 0.5521, 0.6656, 0.6674], ["O", 0.9636, 0.7584, 0.9549], ["Ta", 0.3865, 0.2507, 0.7907], ["Y", 0.6725, 0.3259, 0.7271], ["O", 0.6481, 0.0737, 0.8429], ["O", 0.567, 0.2557, 0.7813], ["O", 0.1712, 0.8636, 0.8452], ["O", 0.3603, 0.4176, 0.7936], ["O", 0.7323, 0.8453, 0.8162], ["O", 0.5456, 0.6395, 0.8374], ["O", 0.8058, 0.4886, 0.5892], ["O", 0.0508, 0.5325, 0.492], ["O", 0.284, 0.5854, 0.64], ["Ta", 0.5521, 0.7174, 0.8973], ["O", 0.8805, 0.3729, 0.4742], ["O", 0.3704, 0.8622, 0.6282], ["O", 0.6023, 0.4574, 0.68], ["O", 0.6308, 0.63, 0.9918], ["Y", 0.5201, 0.861, 0.6724], ["O", 0.247, 0.9467, 0.9563], ["O", 0.6032, 0.5293, 0.7567], ["O", 0.8295, 0.4457, 0.7143], ["O", 0.8096, 0.6428, 0.665], ["Y", 0.4402, 0.3962, 0.9017], ["Y", 0.3635, 0.1738, 0.6661], ["O", 0.2265, 0.6984, 0.906], ["O", 0.7728, 0.8333, 0.4874], ["O", 0.1309, 0.6292, 0.9928], ["Y", 0.8409, 0.0213, 0.8794], ["O", 0.4721, 0.8269, 0.7808], ["O", 0.7887, 0.9917, 0.9457], ["O", 0.5049, 0.7995, 0.9485], ["O", 0.4677, 0.2442, 0.8528], ["O", 0.4823, 0.5797, 0.9155], ["O", 0.3732, 0.5594, 0.7141], ["O", 0.2265, 0.6988, 0.7789], ["O", 0.7202, 0.2311, 0.5975], ["O", 0.7203, 0.7187, 0.9045], ["O", 0.2677, 0.4536, 0.5581], ["O", 0.0447, 0.5121, 0.5876], ["O", 0.0545, 0.0046, 0.6028], ["Ta", 0.9023, 0.2496, 0.8046], ["O", 0.3824, 0.8937, 0.4691], ["Ta", 0.7809, 0.0592, 0.7105], ["O", 0.4942, 0.0935, 0.6247], ["O", 0.5582, 0.0506, 0.4869], ["Ta", 0.0564, 0.1547, 0.6356], ["Ta", 0.3552, 0.9348, 0.7514], ["O", 0.2218, 0.7448, 0.5027], ["Y", 0.1843, 0.4188, 0.6243], ["O", 0.6917, 0.9787, 0.7551], ["Ta", 0.802, 0.8145, 0.7605], ["Ta", 0.4316, 0.4241, 0.5526], ["Y", 0.1131, 0.0983, 0.5376], ["Ta", 0.2199, 0.922, 0.6233], ["O", 0.3601, 0.2323, 0.7334], ["O", 0.2578, 0.434, 0.8726], ["O", 0.6366, 0.3935, 0.8713], ["O", 0.5225, 0.8678, 0.8643], ["Y", 0.837, 0.3212, 0.5561], ["O", 0.7032, 0.9549, 0.6591], ["O", 0.6616, 0.7709, 0.7232], ["O", 0.4695, 0.2694, 0.5602], ["O", 0.7586, 0.2022, 0.5043], ["O", 0.9644, 0.0012, 0.5039], ["O", 0.0272, 0.0149, 0.8877], ["O", 0.2045, 0.9808, 0.7669], ["Ta", 0.1745, 0.5467, 0.9058], ["Ta", 0.1007, 0.7366, 0.8164], ["O", 0.0006, 0.3296, 0.845], ["O", 0.1288, 0.1287, 0.9875], ["Ta", 0.5745, 0.9383, 0.8142], ["O", 0.4735, 0.4677, 0.4968], ["O", 0.0123, 0.3171, 0.7631], ["Y", 0.1491, 0.6063, 0.5387], ["O", 0.47, 0.2949, 0.9549], ["O", 0.0117, 0.5304, 0.9199], ["O", 0.6019, 0.0049, 0.565], ["O", 0.027, 0.5423, 0.6672], ["O", 0.8106, 0.0041, 0.588], ["Ta", 0.6657, 0.0833, 0.6147], ["O", 0.8209, 0.1881, 0.747], ["Ta", 0.6342, 0.251, 0.8387], ["O", 0.9931, 0.2232, 0.5835], ["O", 0.8479, 0.5447, 0.8648], ["Ta", 0.9108, 0.5867, 0.6167]]}, "definitions": "The barrier for holes is the channel's valence edge less the insulator's, and that for electrons is the insulator's conduction edge less the channel's. By our own rule, the glass's valence edge passes over one filled level for every 20 anions, which in oxides usually puts it 0.2 to 0.7 eV under the highest, and with nitrogen can put it further. Its conduction edge passes over up to as many empty levels that are spread over fewer than ten atoms.", "run_times": ["r²SCAN and HSE06 on the channel's crystal in our DFT code (8 atoms): 227 s on 16 vCPUs (AMD EPYC).", "melt, quench and vibrations of the glass with PET-MAD, 6 runs (96 atoms): 1,339 to 1,531 s each on 4 vCPUs (AMD EPYC).", "r²SCAN relaxation of the glass in our DFT code, 6 runs (96 atoms): 94 to 526 s each on 16 vCPUs (AMD EPYC, Intel Xeon).", "levels of the glass in our DFT code, once with HSE06 and twice with dielectric-dependent PBE0, 6 runs (96 atoms): 187 to 313 s each on 16 vCPUs (AMD EPYC, Intel Xeon).", "melt and quench of the insulator on the channel with PET-MAD, 10 runs (218 atoms): 567 to 1,190 s each on 16 vCPUs (AMD EPYC, Intel Xeon).", "r²SCAN relaxation of the stack in our DFT code, 10 runs (218 atoms): 176 to 530 s each on 16 vCPUs (AMD EPYC, Intel Xeon)."]}